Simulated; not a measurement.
{"formula": "Cu2HgGeTe2Se2", "space_group": "C2", "property": "point defect", "of": {"defect": "Mg on Cu's site"}, "method": {"name": "r²SCAN+rVV10 supercell at one k-point, searched from several starting structures in PBEsol, corrected for its size, and set against HSE06's band edges", "program": "VASP 6.6.1, with our DFT code for the band edges and the permittivity, and pydefect 0.10.1 for the correction", "known_error": "Twenty donors' levels were 0.15 eV from measured ones on average, but the seven deeper than 0.1 eV were 0.4 off and the worst 1.4; formation energies were 0.5 eV off for Schottky and Frenkel pairs, nearly all in halides, and a like calculation of neutral oxygen vacancies was 0.8 eV off; those tests had no host whose gap r²SCAN closes."}, "notes": ["Charges from +1 to −1 were calculated, in a supercell of 48 atoms whose images lie 11.1 Å apart. There, at one mean-value k-point, away from Γ, VASP relaxed ten defect structures with PBEsol, and then, with r²SCAN+rVV10, the best at each charge that the defect held. A relaxation stops, often at its first step in the second functional, once it is predicted to gain under 4 meV more in the first or 8 meV in the second, and that gain is counted. One that runs out of steps may have up to 50 meV left. The size correction (after Kumagai and Oba) uses a static permittivity of 16.2 to 19.0 by axis, from our DFT code's perturbation theory with r²SCAN. That functional gives this crystal next to no gap, so the permittivity is a rough one, from a coarse k-mesh that avoids the points of high symmetry.", "The remaining notes are on the crystal's structure and ground state.", "r²SCAN+rVV10 puts Cu's and Ag's filled d levels too high, so such a compound's gap is typically 0.6 to 1.1 eV too narrow, and can close."], "caution": "Some of these results are doubtful; see the notes after them.", "structure": {"cell": {"a": 12.838, "b": 5.965, "c": 5.95, "beta": 116.75}, "sites": [["Cu", "4c", 0.2498, 0, 0.2773], ["Hg", "2a", 0, 0.5035, 0], ["Ge", "2b", 0, 0.0315, 0.5], ["Te", "4c", 0.1416, 0.7773, 0.8699], ["Se", "4c", 0.134, 0.2424, 0.3976]], "relaxed_in": "r²SCAN+rVV10", "starting_structure": "a calculated one from the Open Quantum Materials Database"}, "values": {"host_band_gap_eV": 0.42, "stable_charges": [1, 0], "further_charges_may_be_stable": true, "transition_levels": [{"charges": "+1/0", "above_valence_band_eV": 0.42, "below_conduction_band_eV": 0.0, "kind": "shallow donor"}], "formation_energy_with_fermi_level_at_valence_band_top_eV": {"+1": 0.44, "0": 0.86}, "formation_energy_with_fermi_level_in_mid_gap_eV": 0.65, "growth_for_these_energies": {"favours_the_defect": "most", "chemical_potentials_from_elements_at_0_K_eV": {"Mg": -2.46, "Cu": -0.13}, "in_equilibrium_with": ["the phases into which the crystal would decompose, in its place", "elemental Ge", "solid GeTe from Alexandria", "solid Cu₅Ge₂Se₇ (structure by analogy)", "solid Cu₃GeTe₄ (structure by analogy)", "solid Mg₂GeSe₄ from the Materials Project"]}}, "ground_state": {"method": "r²SCAN+rVV10", "program": "our DFT code", "energy_above_hull_meV_per_atom": 20, "magnetic_order": "none"}, "notes_on_the_results": {"notes": ["Aligned by the mean electrostatic potential, HSE06's valence-band top lies 0.41 eV below r²SCAN+rVV10's, and its conduction-band bottom 0.01 eV above r²SCAN+rVV10's, whose gap is 0.01 eV with the supercell's settings. Since its bands meet or nearly do, r²SCAN+rVV10's edges needn't be the same states as HSE06's, so whatever rests on them is rough. Spin–orbit coupling is left out, and may narrow that gap by up to a few tenths of an eV. Unless it is said below, a deep level stays put while those edges move, so its depth changes by that edge's shift.", "The level (+1/0) is shallow: no deeper state of its electron was found by a search that began in PBEsol, and a hydrogen-like model with a calculated band mass of 0.095 free-electron masses binds it by under 0.01 eV.", "At a charge of +1, it has 2 Se at 2.54 Å and 2 Te at 2.75 Å, where Cu had 2 Se at 2.40 Å and 2 Te at 2.56 Å.", "These energies put the crystal 20 meV per atom above its competing phases of other formulas, which is within the functional's error, so it is taken as level with them, which narrows the chemical potentials' range or fixes them.", "At a charge of −1 the extra electrons spread widely from each of the search's usual starting structures that settled in PBEsol, whose conduction band lies too low. So four distorted starting structures were relaxed again at a k-point where that band lies 0.15 eV higher. The lowest structure that kept those electrons localised wasn't the best at that charge back at the usual k-point. A DX centre isn't ruled out.", "With so narrow a gap in r²SCAN the bands are far from parabolic, so the band mass is rough, and so is a shallow level's depth. Only the nearest neighbours are listed, so longer bonds may be left out."]}, "run_times": {"this_property": ["Our DFT code, r²SCAN single point (8 atoms, 48 k-points): 11 s on 4 vCPUs (AMD EPYC).", "Our DFT code, r²SCAN single point (8 atoms, 432 k-points): 17 s on 16 vCPUs (AMD EPYC).", "Our DFT code, r²SCAN single point with band energies (8 atoms, 216 k-points, bands at 282 k-points): 35 s on 16 vCPUs (AMD EPYC).", "Our DFT code, r²SCAN single point with band energies, 3 runs (8 atoms): from 13 s (5×5×5 k-mesh, bands at 4 k-points) to 29 s (216 k-points, bands at 15 k-points) on 4 vCPUs (AMD EPYC), summing to 69 s.", "Our DFT code, HSE06 single point with band energies, 2 runs (8 atoms, 75 k-points): 2.3 min (bands at 2 k-points) and 2.4 min (bands at 5 k-points) on 16 vCPUs (AMD EPYC).", "Our DFT code, HSE06 single point (8 atoms, 75 k-points): 1.8 min on 16 vCPUs (AMD EPYC).", "Our DFT code, r²SCAN DFPT permittivity and Born charges with their ground state (8 atoms, 42 k-points): 3.1 min on 16 vCPUs (AMD EPYC).", "Our DFT code, r²SCAN DFPT Γ-point phonons with their ground state (8 atoms, 42 k-points): 14 min on 16 vCPUs (AMD EPYC).", "pydefect, finite-size charge corrections, 10 runs: 2 to 4 s each on 4 vCPUs (Intel Xeon), summing to 27 s.", "Its runs, timed or not, include those on the perfect crystal, and any on an element, but not those behind its hull of competing phases."]}}